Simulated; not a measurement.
{"formula": "KLaFe(CN)6", "space_group": "P-31c", "property": "Bader charges", "method": {"name": "r²SCAN, with Bader's analysis of the density", "program": "our DFT code", "known_error": "In our tests on over 100 crystals, our DFT code's and VASP's mean charges of an element differed by 0.01 e in the median, and by about 0.3 e at most, in perchlorates, where our DFT code's match a calculation with all the electrons."}, "notes": ["A Bader charge is not an oxidation state: in a salt it's usually smaller, and in an alloy it also counts how the atoms share the space.", "Our own script averages the atoms' charges, and gives any maximum of the density on a bond between two like atoms of a non-metal or metalloid to those atoms.", "The remaining notes are on the crystal's structure and ground state.", "The gap in r²SCAN is typically 20 to 30% too narrow, by our tests."], "values": {"mean_charges_e": {"K": 0.89, "La": 2.29, "Fe": 1.06, "C": 0.88, "N": -1.59}, "mean_basin_volumes_Å3": {"K": 21.5, "La": 20.4, "Fe": 7.8, "C": 11.0, "N": 23.4}}, "structure": {"cell": {"a": 7.164, "c": 12.322}, "sites": [["K", "2c", "1/3", "2/3", 0.25], ["La", "2d", "2/3", "1/3", 0.25], ["Fe", "2b", 0, 0, 0], ["C", "12i", 0.0225, 0.2246, 0.5871], ["N", "12i", 0.038, 0.3666, 0.6411]], "relaxed_in": "r²SCAN", "starting_structure": "a measured one from the Crystallography Open Database"}, "ground_state": {"method": "r²SCAN", "program": "our DFT code", "energy_above_hull_meV_per_atom": 131, "magnetic_order": "none"}, "notes_on_the_results": {"notes": ["The basins leave out 6% of the cell, where the density is under 0.001 electrons per bohr³."]}, "run_times": {"this_property": ["Our DFT code, r²SCAN single point with Bader charges (30 atoms, 75 k-points): 19 s on 16 vCPUs (AMD EPYC)."]}}